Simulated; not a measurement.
{"formula": "C5H7NO5S", "space_group": "P2_1/c", "property": "effective masses", "method": {"name": "r²SCAN+rVV10 without spin–orbit coupling or phonons, as the bare bands' conductivity masses, averaged over each edge's carriers at 300 K", "program": "The DFT code and BoltzTraP2 26.3.1"}, "notes": ["A carrier's mass is the harmonic mean over directions.", "The distance to the next band is the least at one k-point, among the states within 0.1 eV of the edge.", "A density-of-states mass gives the effective density of states at 300 K, and can lie under the conductivity mass where a band isn't parabolic.", "Values are capped at 50 mₑ. A heavier mass is only rough, and the interpolation's noise can make it far too light.", "Coordinates of k are in the reciprocal axes of the conventional cell.", "The remaining notes are on the crystal's structure and ground state.", "In a crystal of molecules, the gap in r²SCAN+rVV10 was typically 35 to 45% narrower than by G₀W₀ in our tests."], "values": {"electron_mass_mₑ": 6.9, "electron_masses_by_direction_mₑ": {"along b": 2.5, "at 4° from a": 37, "at 4° from the normal to the ab plane": "over 50"}, "electron_density_of_states_mass_mₑ": 12, "effective_density_of_conduction_states_at_300_K_per_cm3": 1.1e+21, "conduction_bottom_at": "near k = (0.47, 0.46, −0.01)", "distance_to_the_next_conduction_band_eV": 0.0, "hole_mass_mₑ": 18, "hole_masses_by_direction_mₑ": {"along a": 11, "along b": 14, "normal to the ab plane": "over 50"}, "hole_density_of_states_mass_mₑ": 11, "effective_density_of_valence_states_at_300_K_per_cm3": 9.1e+20, "valence_top_at": "Γ", "distance_to_the_next_valence_band_eV": 0.0}, "structure": {"cell": {"a": 8.031, "b": 5.339, "c": 17.304, "beta": 95.26}, "sites": [["C", "4e", 0.1548, 0.0516, 0.2392], ["C", "4e", 0.2304, 0.0331, 0.3217], ["C", "4e", 0.2417, 0.2168, 0.052], ["C", "4e", 0.313, 0.7253, 0.8281], ["C", "4e", 0.3183, 0.6833, 0.2464], ["H", "4e", 0.1085, 0.2498, 0.0386], ["H", "4e", 0.1331, 0.0596, 0.3608], ["H", "4e", 0.2354, 0.6419, 0.3566], ["H", "4e", 0.286, 0.2017, 0.608], ["H", "4e", 0.3145, 0.2131, 0.5063], ["H", "4e", 0.3229, 0.1828, 0.3309], ["H", "4e", 0.4372, 0.7262, 0.8585], ["O", "4e", 0.0552, 0.1972, 0.2084], ["O", "4e", 0.1642, 0.704, 0.6252], ["O", "4e", 0.1865, 0.7275, 0.4894], ["O", "4e", 0.378, 0.4943, 0.2224], ["O", "4e", 0.4478, 0.6624, 0.5759], ["N", "4e", 0.2295, 0.6402, 0.6993], ["S", "4e", 0.2753, 0.6071, 0.5546]], "relaxed_in": "r²SCAN+rVV10", "starting_structure": "a measured one from the Crystallography Open Database"}, "ground_state": {"method": "r²SCAN+rVV10", "program": "dft", "energy_above_hull_meV_per_atom": 295, "magnetic_order": "none"}, "notes_on_the_results": {"notes": ["Electrons, whose edge lies at a point near k = (0.47, 0.46, −0.01): 2.52 mₑ along b, 36.7 at 4° from a and 110 at 4° from the normal to the ab plane, with a harmonic mean of 6.92. Their density-of-states mass, with all bands and valleys, is 12.2 mₑ. At the edge's own wavevector, the next band lies 0.01 eV higher. Among the states within 0.1 eV of the edge, that vertical distance falls to zero.", "Holes, whose edge lies at Γ: 10.8 mₑ along a, 14.4 along b and 200 normal to the ab plane, with a harmonic mean of 18.0. Their density-of-states mass, with all bands and valleys, is 10.9 mₑ. At the edge's own wavevector, the next band lies 0.01 eV lower. Among the states within 0.1 eV of the edge, that vertical distance falls to zero.", "The remaining notes are on the crystal's structure and ground state.", "Another structure of this formula, in space group P2_1/c too, made of separate C₅H₆ON and HSO₄ groups, lies 139 meV per atom below the crystal."], "on_the_method": {"known_error": "We have no test on crystals of molecules or on bands as narrow as its electrons' and holes', whose masses depend strongly on the functional, and whose real carriers often hop as small polarons."}}, "run_times": {"this_property": ["r²SCAN+rVV10 single point with band energies, 6 runs (76 atoms, 12 k-points): from 17 s (bands at 1 k-point) to 3.6 min (bands at 320 k-points) on 16 vCPUs (Intel Xeon), summing to 8.9 min.", "BoltzTraP2, band interpolation and Boltzmann transport (76 atoms, 8 bands, 367 irreducible k-points): 3 s on 4 vCPUs (Intel Xeon).", "Together these used 2.4 vCPU-hours."]}}